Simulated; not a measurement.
{"formula": "ZnPaMo2O8", "space_group": "I-4", "property": "Bader charges", "method": {"name": "r²SCAN+U (U = 2.7 eV on Mo), with Bader's analysis of the density", "program": "our DFT code", "known_error": "In our tests on over 100 crystals, our DFT code's and VASP's mean charges of an element differed by 0.01 e in the median, and by about 0.3 e at most, in perchlorates, where our DFT code's match a calculation with all the electrons."}, "notes": ["Sites are numbered by element in the order of the structure's list, and are given only where an element's atoms differ by 0.05 e or more.", "A Bader charge is not an oxidation state: in a salt it's usually smaller, and in an alloy it also counts how the atoms share the space.", "Our own script averages the atoms' charges, and gives any maximum of the density on a bond between two like atoms of a non-metal or metalloid to those atoms.", "The values leave out spin–orbit coupling.", "The remaining notes are on the crystal's structure and ground state.", "Few compounds of Pa have been made, so a missing competing phase is likelier than usual.", "The gap in r²SCAN+U may be too narrow, but a U on Mo or W can also open a gap in a crystal that is really a metal.", "r²SCAN+U can choose the wrong magnetic order, or give one to a crystal that really has none."], "structure": {"cell": {"a": 5.087, "c": 10.495}, "sites": [["Zn", "2a", 0, 0, 0], ["Pa", "2c", 0, 0.5, 0.25], ["Mo", "2b", 0, 0, 0.5], ["Mo", "2d", 0, 0.5, 0.75], ["O", "8g", 0.2082, 0.2427, 0.8474], ["O", "8g", 0.2128, 0.7641, 0.4072]], "relaxed_in": "r²SCAN+U (U = 2.7 eV on Mo)", "starting_structure": "a calculated one from the Alexandria database"}, "values": {"mean_charges_e": {"Zn": 1.45, "Pa": 3.02, "Mo": 2.47, "O": -1.17}, "charges_of_unlike_sites_e": {"Mo1": 2.59, "Mo2": 2.34}, "mean_basin_volumes_Å3": {"Zn": 8.8, "Pa": 14.6, "Mo": 10.5, "O": 11.4}}, "ground_state": {"method": "r²SCAN+U", "program": "our DFT code", "energy_above_hull_meV_per_atom": 136, "magnetic_order": "ferromagnetic"}, "run_times": {"this_property": ["Our DFT code, r²SCAN+U single point with Bader charges (12 atoms, 288 k-points, spin-polarised): 83 s on 4 vCPUs (Intel Xeon)."]}}